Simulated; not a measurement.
{"formula": "AgGaSe2", "space_group": "I-42d", "property": "dielectric response", "method": {"name": "r²SCAN perturbation theory, at 0 K", "program": "dft", "known_error": "In our tests against measurements, in r²SCAN, electronic permittivities over 5, in transition metals' compounds, were typically 16% too high (12 crystals), and static ones under 20 in those compounds were 13% off (10, mostly measured at room temperature)."}, "notes": ["In our tests on crystals that have gaps under 1.5 eV and no Pb or Bi, the electronic permittivity was up to 40% off.", "The indices and the reflectance, at normal incidence, hold well below the gap and above the vibrations, and the polarisability is by Clausius and Mossotti's relation. A single permittivity is a mean over directions, and the single index and the reflectance follow from the mean electronic permittivity. The principal indices are listed lowest first, and the birefringence is their spread.", "Tensors have x along a and y in the plane of a and b, and a Born tensor is that of the atom at its site's listed position, with a row for each direction of the field.", "The listed frequencies are harmonic, at Γ and transverse, with each degenerate set given once. Stability away from Γ wasn't calculated.", "The static permittivity is for a cell that keeps its shape, so it leaves out any part from a piezoelectric strain.", "The remaining notes are on the crystal's structure and ground state.", "r²SCAN puts Cu's and Ag's filled d levels too high, so such a compound's gap is typically 0.6 to 1.1 eV too narrow, and can close."], "structure": {"cell": {"a": 6.016, "c": 10.995}, "sites": [["Ag", "4a", 0, 0, 0], ["Ga", "4b", 0, 0, 0.5], ["Se", "8d", 0.2823, 0.25, 0.125]], "relaxed_in": "r²SCAN", "starting_structure": "a measured one from the Crystallography Open Database"}, "values": {"static_permittivity": 10.6, "electronic_permittivity": 7.77, "ionic_permittivity": 2.84, "refractive_index": 2.79, "principal_refractive_indices": [2.774, 2.794, 2.794], "birefringence": 0.02, "reflectance_below_the_gap": 0.223, "electronic_polarisability_Å3_per_formula_unit": 16.5, "static_permittivity_tensor": [[10.6, 0, 0], [0, 10.6, 0], [0, 0, 10.6]], "electronic_permittivity_tensor": [[7.81, 0, 0], [0, 7.81, 0], [0, 0, 7.69]], "born_charges_e": [{"site": "Ag", "mean": 1.2, "tensor": [[1.29, -0.09, 0], [0.09, 1.29, 0], [0, 0, 1.02]]}, {"site": "Ga", "mean": 2.72, "tensor": [[2.66, -0.34, 0], [0.34, 2.66, 0], [0, 0, 2.84]]}, {"site": "Se", "mean": -1.96, "tensor": [[-1.73, 0, 0], [0, -2.22, 0.78], [0, 0.69, -1.93]]}], "infrared_active_frequencies_cm-1": [25, 54, 81, 130, 147, 154, 237, 238, 240], "permittivity_that_each_adds": [0.1, 0.0, 0.11, 0.31, 0.48, 0.21, 1.13, 0.49, 0.0], "other_optical_frequencies_cm-1": [55, 152, 154, 172, 203, 233], "highest_polar_longitudinal_frequency_cm-1": 263}, "measured": ["The measured highest infrared-active phonon that isn't an LO mode is 252 cm⁻¹, by infrared spectroscopy (Camassel et al., Physical Review B, 1990).", "The measured refractive index is 2.684, for light of 1,045 nm polarised along c (quoted by Sun et al., Molecules, 2023).", "The measured refractive index is 2.704, for light of 1,045 nm polarised in the basal plane (quoted by Sun et al., Molecules, 2023).", "A measured frequency includes anharmonicity, which a harmonic one leaves out, and a mode that the measurement doesn't see can lie higher.", "An index that is measured with visible or near-infrared light lies above its long-wavelength limit, and the more so the nearer the light is to the gap.", "Measured: electronic permittivity 6.8 (298 K).", "Measured: highest zone-centre phonon 254.8 cm⁻¹ (Raman scattering).", "Measured: highest zone-centre phonon 252.1 cm⁻¹ (polarised infrared spectroscopy).", "Measured: refractive index 2.8 (chalcopyrite).", "Measured: refractive index 2.6 (chalcopyrite, mid-infrared).", "Measured: size of the birefringence 0.033 (at 10600 nm).", "Measured: size of the birefringence 0.033 (single crystal, negative (ne < no)).", "Measured: size of the birefringence 0.0328 (ne < no).", "Measured: static permittivity 12 (single crystal, along c, unclamped).", "Measured: static permittivity 9.05 (in the basal plane).", "Measured: static permittivity 10.48 (along c)."], "ground_state": {"method": "r²SCAN", "program": "dft", "energy_above_hull_meV_per_atom": 0, "magnetic_order": "none"}, "notes_on_the_results": {"notes": ["Of the 2.84 that the ions add to the mean permittivity, 1.13 comes from the vibration at 237 cm⁻¹ (kinetic energy 58% Ga and 42% Se), 0.49 from that at 238 cm⁻¹ (60% Se and 40% Ga) and 0.48 from that at 147 cm⁻¹ (72% Se, 18% Ag and 10% Ga). The lowest vibration that adds 0.1 or more is at 81 cm⁻¹ (37% Ag, 35% Ga and 28% Se), and adds 0.11. The polar vibrations' mean frequency, weighted by what each adds and taken over inverse squares, is 170 cm⁻¹. That leaves out those under 81 cm⁻¹, which together add only 0.10.", "The lowest optical vibration's kinetic energy is 66% Ag and 30% Se, and the highest one's 51% Ga and 49% Se."]}, "run_times": {"this_property": ["r²SCAN DFPT Γ-point phonons, permittivity and Born charges with their ground state (8 atoms, 5×5×5 k-mesh, 10×10×10 k-mesh for the field's response in a reduced basis): 6.1 min on 16 vCPUs (AMD EPYC)."]}}